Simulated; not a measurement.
{"formula": "Sr6PtN", "space_group": "C2/m", "property": "magnetic ground state among collinear orders", "method": {"name": "r²SCAN+rVV10", "program": "dft", "known_error": "On metals with no moment on V to Ni or in an f shell in our tests, it told rightly whether a magnet has a net moment or is an antiferromagnet in 4 of 7, gave moments to 7 of 18 that have no magnetic order, and made weak magnets' moments several times too large. Its competing phases and elements may have used any of our builds. Put on one zero, their energies agreed within 0.13 meV per atom in nine of ten, but about one magnetic run in fifty ended in another state."}, "notes": ["The values with spin–orbit coupling rest on a further run, with no atom moved and the spins started along c. All the others leave it out.", "The polarisation is averaged over about 0.1 eV.", "This is the lowest state found from two collinear starts."], "caution": "Some of these results are doubtful; see the notes after them.", "values": {"magnetic_order": "ferromagnetic", "kind_of_order_is_decided_in_this_method": false, "net_moment_μB_per_formula_unit": 0.52, "magnetisation_T": 0.02, "spin_polarisation_at_fermi_level_percent": 22, "with_spin_orbit": {"net_spin_moment_μB_per_formula_unit": 0.05}, "without_it_on_the_same_k_points": {"net_spin_moment_μB_per_formula_unit": 0.03}}, "structure": {"cell": {"a": 7.153, "b": 12.642, "c": 7.029, "beta": 107.44}, "sites": [["Sr", "4i", 0.2595, 0, 0.7203], ["Sr", "8j", 0.2163, 0.3539, 0.7365], ["Pt", "2a", 0, 0, 0], ["N", "2d", 0, 0.5, 0.5]], "relaxed_in": "r²SCAN+rVV10", "starting_structure": "a calculated one from the Alexandria database"}, "ground_state": {"method": "r²SCAN+rVV10", "program": "dft", "energy_above_hull_meV_per_atom": 71}, "notes_on_the_results": {"notes": ["The magnetic order is undecided, since no order with opposed spins was tried. The values are for parallel spins. The moment lies between the atoms. DFT often gives a metal weak moments that the real one lacks, so this one's may not be real.", "Its states at the Fermi level have no value with spin–orbit coupling, since the ground state and the further runs with it and without it don't all have the same net moment, which may or may not be the coupling's doing."]}}